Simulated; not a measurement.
{"formula": "K2NiPuO6", "space_group": "I4/mmm", "property": "relaxed structure and formation energy", "method": {"name": "r²SCAN+U (U = 2.4 eV on Ni and 1 eV on Pu)", "program": "dft", "known_error": "On 18 oxides and halides of Np and Pu in our tests, each left out of the fit of its elements' energies, it missed measured formation enthalpies by 0.04 eV per atom on average, but, partly against estimated enthalpies, it put some halides 0.05 to 0.27 too low."}, "notes": ["A learned potential took the relaxation's first steps, and DFT finished it. No distortion of lower symmetry was looked for, except any that an order of spins or orbitals brings, so the crystal may be unstable against one.", "The values with spin–orbit coupling rest on a further run, with no atom moved and the spins started along c. All the others leave it out.", "The hull is built from a list of measured and predicted phases of these elements, in the same method. Most of those were relaxed by a learned potential and then loosely by DFT, which in a few left the potential's cell as it was.", "The energies of the metals with a U, and of O₂, F₂ and Cl₂, each have a shift that is fitted to measured formation enthalpies.", "The density takes Pu's mass number as 244.", "A label such as O1 counts that element's sites, in the structure's order.", "The formation energy is relative to bcc K, Ni's fitted energy, Pu's fitted energy and O₂'s fitted energy.", "Our list of phases has no other structure of this formula, so none was compared.", "The moments on plutonium are the spins alone, without the orbital moment, which opposes the spin and is usually as large or larger. The real moments on plutonium, and their order, may be quite different, or they may vanish.", "Plutonium has no stable isotope, so this crystal is radioactive.", "Its two gaps alone don't show whether spin–orbit coupling has inverted the bands.", "The formation energy isn't corrected for spin–orbit coupling.", "In our tests on oxides, the gap in r²SCAN with a U missed measured ones by 0.5 eV on average, and was about as often too wide as too narrow.", "r²SCAN+U can choose the wrong magnetic order, or give one to a crystal that really has none.", "With a U, an order of the d orbitals can distort a crystal far more than it really does."], "caution": "Some of these results are doubtful; see the notes after them.", "structure": {"cell": {"a": 5.587, "c": 8.285}, "sites": [["K", "4d", 0, 0.5, 0.25], ["Ni", "2a", 0, 0, 0], ["Pu", "2b", 0, 0, 0.5], ["O", "4e", 0, 0, 0.2705], ["O", "8h", 0.2404, 0.2404, 0]], "relaxed_in": "r²SCAN+U (U = 2.4 eV on Ni and 1 eV on Pu)", "before_relaxation": {"source": "a calculated one from the Alexandria database", "space_group": "Fm-3m", "cell": {"a": 8.189}, "sites": [["K", "8c", 0.25, 0.25, 0.25], ["Ni", "4a", 0, 0, 0], ["Pu", "4b", 0.5, 0.5, 0.5], ["O", "24e", 0.2567, 0, 0]]}}, "values": {"formation_energy_eV_per_atom": -1.88, "energy_above_hull_meV_per_atom": 107, "band_gap_eV": 0.14, "gap_is_direct": false, "least_direct_gap_eV": 0.18, "density_g_per_cm3": 6.12, "volume_Å3_per_atom": 12.93, "magnetic_order": "ferromagnetic", "kind_of_order_is_decided_in_this_method": true, "net_moment_μB_per_formula_unit": 2.0, "band_gap_with_spin_orbit_eV": 0.12, "dimensions_of_bonding": 3, "is_polar": false, "nearest_neighbours_Å": {"Ni–O": 1.9, "Pu–O": 1.9, "K–O": 2.8}, "neighbours": {"K": "12 O (4 at 2.80 and 8 at 2.86 Å) [KO₁₂ cuboctahedron]", "Ni": "6 O (4 at 1.90 and 2 at 2.24 Å) [NiO₆ octahedron, uneven bonds]", "Pu": "6 O (2 at 1.90 and 4 at 2.05 Å) [PuO₆ octahedron]", "O1": "1 Pu at 1.90 Å, 1 Ni at 2.24 Å and 4 K at 2.80 Å", "O2": "1 Ni at 1.90 Å, 1 Pu at 2.05 Å and 4 K at 2.86 Å"}, "shortest_distances_of_other_pairs_Å": {"K–Ni": 3.48, "K–Pu": 3.48, "K–K": 3.95, "Ni–Pu": 3.95}, "lowest_mixture_of_other_formulas": [{"formula": "K2Pu2O7", "space_group": "P-1", "share_of_atoms": 0.367, "formation_energy_eV_per_atom": -2.598, "structure_is_by_analogy": true}, {"formula": "KNi2O4", "space_group": "P2_1/m", "share_of_atoms": 0.35, "formation_energy_eV_per_atom": -1.169, "structure_is_from": "our own calculations"}, {"formula": "K2PuO4", "space_group": "I4/mmm", "share_of_atoms": 0.233, "formation_energy_eV_per_atom": -2.456, "structure_is_from": "the Materials Project"}, {"formula": "KO2", "space_group": "Immm", "share_of_atoms": 0.05, "formation_energy_eV_per_atom": -1.043, "structure_is_by_analogy": true}], "energy_above_that_mixture_meV_per_atom": 107}, "notes_on_the_results": {"notes": ["The crystal's relaxation began in space group Fm-3m with 10 atoms in the primitive cell, and didn't keep that symmetry.", "Through its 6 O, Ni shares corners with 6 Pu. Through its 6 O, Pu shares corners with 6 Ni. That count leaves out K.", "Occupations of the d and f shells' natural orbitals, out of 1 for each spin, with U = 2.4 eV on Ni and 1 eV on Pu: Ni, majority 0.99 × 3, 0.98, 0.69 and minority 0.99 × 3, 0.34, 0.17; Pu, majority 0.99, 0.61, 0.42 × 2, 0.28 × 3 and minority 0.40, 0.27 × 2, 0.23 × 3, 0.00. These 5f orbitals are found without spin–orbit coupling, which would mix them, so the real states are combinations of them.", "The electrons with a U may settle in several states, and this is the lowest that a search found in this cell. The orbitals with a U have less symmetry than the starting structure, and the atoms were free to follow.", "The band gap is indirect, from Γ to a point near k = (0.23, 0.23, 0). Both edges of the gap belong to the majority spin. The least direct gap within one spin lies at Γ. Here k is in the reciprocal axes of the conventional cell."]}, "run_times": {"relaxation_and_ground_state": ["The learned potential PET-OMat, first guess at the structure, which DFT may not use (10 atoms): 9 s on 4 vCPUs (Intel Xeon).", "r²SCAN+U single point, 37 runs: from 8 s (10 atoms, 5×5×5 k-mesh, light settings) to 79 s (20 atoms, 108 k-points, spin-polarised, light settings) on 4 vCPUs (Intel Xeon), summing to 20 min.", "r²SCAN+U single point, 3 runs (spin-polarised): from 56 s (40 atoms, 64 k-points, light settings) to 90 s (20 atoms, 432 k-points) on 16 vCPUs (Intel Xeon), summing to 3.7 min.", "r²SCAN+U search for the lowest filling of the orbitals, 3 runs (spin-polarised, light settings): from 15 s (10 atoms, 16 k-points) to 36 s (10 atoms, 3×3×3 k-mesh) on 4 vCPUs (Intel Xeon), summing to 83 s.", "r²SCAN+U relaxation, 7 runs (spin-polarised): from 20 s (10 atoms, 7×7×7 k-mesh, 5 steps) to 5.5 min (20 atoms, 150 k-points, 11 steps) on 16 vCPUs (Intel Xeon), summing to 16 min.", "r²SCAN+U relaxation (10 atoms, 7×7×7 k-mesh, 7 steps): 68 s on 4 vCPUs (Intel Xeon).", "r²SCAN+U single point with band energies (10 atoms, 7×7×7 k-mesh, bands at 108 k-points, spin-polarised): 23 s on 16 vCPUs (Intel Xeon).", "r²SCAN+U single point with band energies, 2 runs (10 atoms, spin-polarised): 45 s (5×5×5 k-mesh, bands at 15 k-points) and 64 s (7×7×7 k-mesh, bands at 17 k-points) on 4 vCPUs (Intel Xeon).", "r²SCAN+U+SOC single point with band energies, 2 runs (10 atoms, 5×5×5 k-mesh): 31 s (bands at 15 k-points) and 1.7 min (with a search for the band edges over many further k-points) on 16 vCPUs (Intel Xeon).", "Together these used 7.6 vCPU-hours."]}}